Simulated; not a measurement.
{"formula": "Ta2NbMoTe8", "space_group": "Imm2", "property": "magnetic moments under pressure", "method": {"name": "r²SCAN+rVV10, from cells of slightly less and more volume with the shape and atoms relaxed, at 0 K", "program": "dft", "known_error": "In our tests of r²SCAN on three strongly magnetic metals, the net moment's fall with pressure was within 12% of the measured one in two of them, but three times too small in YFe₂, and in 29 crystals whose d ln m/d ln V was 1 or more, another meta-GGA found no magnetic order in half, and typically differed by a factor of two in the rest."}, "notes": ["Its molecules, chains or layers are only weakly bound to one another, so the modulus, and any slope per GPa, is rough.", "The values leave out spin–orbit coupling.", "The remaining notes are on the crystal's structure and ground state.", "The magnetic orders were compared without spin–orbit coupling, which is strong on Ta, and can change which is lowest."], "caution": "The crystal's structure or ground state is in some doubt; see the notes after the results.", "values": {"log_moment_slope_with_log_volume": null, "hydrostatic_bulk_modulus_GPa": 24.1}, "structure": {"cell": {"a": 3.666, "b": 27.945, "c": 6.333}, "sites": [["Ta", "4d", 0, 0.2499, 0], ["Nb", "2a", 0, 0, 0.0126], ["Mo", "2b", 0, 0.5, 0.987], ["Te", "4d", 0, 0.062, 0.6631], ["Te", "4d", 0, 0.1849, 0.3338], ["Te", "4d", 0, 0.3154, 0.3327], ["Te", "4d", 0, 0.4339, 0.6703]], "relaxed_in": "r²SCAN+rVV10", "starting_structure": "a calculated one, made by putting other elements into a structure from the Materials Project or the Crystallography Open Database and relaxing it with the learned potential PET-OMat"}, "ground_state": {"method": "r²SCAN+rVV10", "program": "dft", "energy_above_hull_meV_per_atom": 24, "magnetic_order": "antiferromagnetic", "kind_of_order_is_decided_in_this_method": false}, "notes_on_the_results": {"notes": ["With 0.5% less and more volume (steps of 0.005 in ln V), and the shape and atoms relaxed, in the same magnetic order, the pressure changes by +0.120 and −0.122 GPa, which is a bulk modulus of 24.1 GPa. Each 1% of volume changes a by 0.09%, b by 0.83% and c by 0.08%.", "The usual steps of 2%, with a looser tolerance on the forces, were set aside, since their pressures changed unevenly and their spin densities changed unevenly. That may be the crystal's own response, in which case these results hold only for small changes of volume, or it may be numerical, as where a run ends in a higher electronic state.", "Its elastic constants, which are themselves uncertain, give a hydrostatic bulk modulus that differs by over 5%, so the modulus and any slopes are rough.", "The three cells that give the values were all relaxed in the DFT code. The run times, inputs and messages also cover those of the larger steps.", "The remaining notes are on the crystal's structure and ground state.", "The magnetic order is undecided, since the lowest states are too close to rank with confidence. DFT often gives a metal weak moments that the real one lacks, so this one's may not be real.", "In its magnetic order, a distortion shifts atoms by up to 0.01 Å, which is averaged out in the structure that is given.", "Spin–orbit coupling takes the ground state's density of states at the Fermi level from 0.21 to 0.40 per eV per atom."]}, "run_times": {"this_property": ["r²SCAN+rVV10 relaxation in a fixed cell, 9 runs (24 atoms, 150 k-points, spin-polarised): from 2.9 min (3 steps) to 34 min (15 steps) on 16 vCPUs, summing to 89 min.", "r²SCAN+rVV10 relaxation in a fixed cell, 5 runs (24 atoms, 150 k-points, spin-polarised, 3 steps): 5.0 to 11 min each on 16 vCPUs (Intel Xeon), summing to 38 min.", "Together these used 34 vCPU-hours."]}}